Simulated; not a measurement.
{"formula": "LiCaRhF6", "space_group": "P-31c", "property": "band gap", "method": {"name": "HSE06, without phonons or spin–orbit coupling, but for the values that name the coupling", "program": "dft", "known_error": "In our tests on 13 compounds of Ru, Rh or Os without moments, to which it gave under 2.3 eV, HSE06's gap was always wider than the measured one, by 0.35 eV on average."}, "notes": ["If this gap lies between the filled and the empty d levels of Rh, excitations within that shell can absorb light far below it.", "The change that spin–orbit coupling makes to the gap is from HSE06 made self-consistent with it.", "Coordinates of k are in the reciprocal axes of the conventional cell."], "values": {"band_gap_eV": 4.74, "gap_type": "direct", "valence_top_at": "M", "conduction_bottom_at": "M", "least_direct_gap_eV": 4.74, "band_gap_with_spin_orbit_eV": 4.63, "gap_type_with_spin_orbit": "indirect, but nearly direct", "valence_top_with_spin_orbit_at": "Γ", "least_direct_gap_with_spin_orbit_eV": 4.65}, "structure": {"cell": {"a": 5.14, "c": 9.891}, "sites": [["Li", "2c", "1/3", "2/3", 0.25], ["Ca", "2b", 0, 0, 0], ["Rh", "2d", "2/3", "1/3", 0.25], ["F", "12i", 0.0054, 0.3539, 0.6387]], "relaxed_in": "r²SCAN", "starting_structure": "a guess, made by putting other elements into another crystal's structure, and relaxing or resizing it with learned potentials"}, "ground_state": {"method": "r²SCAN", "program": "dft", "energy_above_hull_meV_per_atom": 0, "band_gap_eV": 2.82, "magnetic_order": "none"}, "notes_on_the_results": {"notes": ["The valence bands are as high at a point near k = (0.5, 0, 0.3), to within 0.01 eV."]}, "run_times": {"this_property": ["HSE06 single point with band energies (18 atoms, 48 k-points, bands at 6 k-points): 27 s on 16 vCPUs (AMD EPYC).", "r²SCAN+SOC single point with band energies (18 atoms, 32 k-points, with a search for the band edges over many further k-points): 7 s on 16 vCPUs (AMD EPYC).", "HSE06+SOC single point with band energies (18 atoms, 48 k-points, bands at 2 k-points): 3.1 min on 32 vCPUs (Intel Xeon).", "Together these used 1.8 vCPU-hours."]}}